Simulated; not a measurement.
{"formula": "PdPt7Ge2Bi2", "space_group": "I4/mmm", "property": "Bader charges", "method": {"name": "r²SCAN, with Bader's analysis of the density", "program": "our DFT code", "known_error": "In our tests on over 100 crystals, our DFT code's and VASP's mean charges of an element differed by 0.01 e in the median, and by about 0.3 e at most, in perchlorates, where our DFT code's match a calculation with all the electrons."}, "notes": ["Sites are numbered by element in the order of the structure's list, and are given only where an element's atoms differ by 0.05 e or more.", "A Bader charge is not an oxidation state: in a salt it's usually smaller, and in an alloy it also counts how the atoms share the space.", "Our own script averages the atoms' charges, and gives any maximum of the density on a bond between two like atoms of a non-metal or metalloid to those atoms.", "Electrons between the atoms, as in an electride, count as an atom's unless the density has a maximum there.", "The values leave out spin–orbit coupling."], "structure": {"cell": {"a": 3.922, "c": 30.511}, "sites": [["Pd", "2a", 0, 0, 0], ["Pt", "2b", 0, 0, 0.5], ["Pt", "4e", 0, 0, 0.3039], ["Pt", "8g", 0, 0.5, 0.0669], ["Ge", "4e", 0, 0, 0.3833], ["Bi", "4e", 0, 0, 0.2108]], "relaxed_in": "r²SCAN", "starting_structure": "a calculated one from the Alexandria database"}, "values": {"mean_charges_e": {"Pd": 0.19, "Pt": -0.44, "Ge": 0.75, "Bi": 0.7}, "charges_of_unlike_sites_e": {"Pt1": -0.18, "Pt2": -0.82, "Pt3": -0.32}, "mean_basin_volumes_Å3": {"Pd": 13.9, "Pt": 20.1, "Ge": 16.4, "Bi": 23.8}}, "ground_state": {"method": "r²SCAN", "program": "our DFT code", "energy_above_hull_meV_per_atom": 77, "magnetic_order": "none"}, "run_times": {"this_property": ["Our DFT code, r²SCAN single point with Bader charges (12 atoms, 400 k-points): 59 s on 4 vCPUs (Intel Xeon)."]}}